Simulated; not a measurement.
{"formula": "CsCu2NbTe4", "space_group": "Pna2_1", "property": "orbital make-up of the electronic states", "method": {"name": "r²SCAN+rVV10, with Löwdin's projections of the states", "program": "our DFT code", "known_error": "In our tests on 61 crystals, our DFT code and VASP agreed within 0.05 eV on a centre and 1 point on a share nine times in ten, but another choice of orbitals often changes a share by 10 to 60% of itself, and typically moves a centre by 0.1 eV, or by 0.3 for an early metal's d and 0.7 for a metal's p."}, "notes": ["Our DFT code projects the states on free atoms' orbitals, made orthogonal by Löwdin's method, and our own script averages over energy, so counts and shares are approximate.", "A shell's centre is the mean energy of the middle 80% of its filled states, over all its element's atoms, and its marks are the means around their 10% and 90% points. Its count includes its share of the bonds, so a formally empty shell has one too.", "Energies are from the valence-band top, and states are counted down to −12 eV, or −17 for Cs 5p, Nb 4d, Te 5s and Te 5p. A shell may have gaps between its marks, so its centre is a mean and needn't be a level. Weight in a distant band can pull a mark far out, and the centre too.", "The shares of the highest filled and the lowest empty state are means over any states that are degenerate with them. Those within 0.3 eV can differ, since a flatter band nearby can outweigh that state.", "The rest of the states lies in shells that aren't named, such as most elements' outer s, or in no orbital, as between the atoms. Most metals' empty p shells aren't projected on, so their neighbours' counts and shares take in part of that weight.", "The empty d shell of Cs isn't projected on, so the other atoms' shares take in part of that weight.", "These states are calculated without spin–orbit coupling, which would split Cs 5p and Te 5p.", "The remaining notes are on the crystal's structure and ground state.", "r²SCAN+rVV10 puts Cu's and Ag's filled d levels too high, so such a compound's gap is typically 0.6 to 1.1 eV too narrow, and can close."], "values": {"filled_shells": {"Cs 5p": {"electrons_per_atom": 6.0, "centre_eV": -8.74, "lower_mark_eV": -8.8, "upper_mark_eV": -8.7}, "Cu 3d": {"electrons_per_atom": 9.8, "centre_eV": -2.5, "lower_mark_eV": -3.5, "upper_mark_eV": -1.3}, "Nb 4d": {"electrons_per_atom": 4.3, "centre_eV": -2.49, "lower_mark_eV": null, "upper_mark_eV": -1.1}, "Te 5s": {"electrons_per_atom": 1.8, "centre_eV": -11.03, "lower_mark_eV": -11.7, "upper_mark_eV": -7.8}, "Te 5p": {"electrons_per_atom": 4.5, "centre_eV": -2.51, "lower_mark_eV": -4.4, "upper_mark_eV": -0.6}}, "shares_within_0.3_eV_of_the_valence_band_top_percent": {"Te 5p": 72, "Cu 3d": 21, "Nb 4d": 4, "the rest": 3}, "shares_within_0.3_eV_of_the_conduction_band_bottom_percent": {"Nb 4d": 55, "Te 5p": 28, "Cu 3d": 5, "Te 5s": 1, "the rest": 10}, "shares_of_the_highest_filled_state_percent": {"Te 5p": 77, "Cu 3d": 19, "Nb 4d": 1, "the rest": 3}, "shares_of_the_lowest_empty_state_percent": {"Nb 4d": 58, "Te 5p": 24, "Cu 3d": 6, "Te 5s": 2, "the rest": 11}}, "structure": {"cell": {"a": 8.206, "b": 20.646, "c": 5.987}, "sites": [["Cs", "4a", 0.2026, 0.0617, 0], ["Cu", "4a", 0.0391, 0.7528, 0.2455], ["Cu", "4a", 0.2049, 0.3526, 0.2534], ["Nb", "4a", 0.2039, 0.3532, 0.7534], ["Te", "4a", 0.0344, 0.8562, -0.0015], ["Te", "4a", 0.0553, 0.6505, -0.0026], ["Te", "4a", 0.1915, 0.4561, 0.0084], ["Te", "4a", 0.2107, 0.2487, 0.0112]], "relaxed_in": "r²SCAN+rVV10", "starting_structure": "a calculated one from the Materials Project"}, "ground_state": {"method": "r²SCAN+rVV10", "program": "our DFT code", "energy_above_hull_meV_per_atom": 0, "magnetic_order": "none"}, "notes_on_the_results": {"notes": ["Part of Nb 4d lies far down, among the s bands, which pull its lower mark down to −6.4 eV, so that isn't given as a value.", "The highest energy at which Cs 5p holds most of the states is −8.59 eV, and the next band begins 3.45 eV above that."]}, "run_times": {"this_property": ["Our DFT code, r²SCAN+rVV10 single point with density of states (32 atoms, 45 k-points, 210-point k-mesh for the density of states): 8.6 min on 16 vCPUs (Intel Xeon)."]}}